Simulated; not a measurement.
{"formula": "Rb2Cu3PuF12", "space_group": "P-1", "property": "Bader charges", "method": {"name": "r²SCAN+U (U = 1 eV on Pu), with Bader's analysis of the density", "program": "our DFT code", "known_error": "In our tests on over 100 crystals, our DFT code's and VASP's mean charges of an element differed by 0.01 e in the median, and by about 0.3 e at most, in perchlorates, where our DFT code's match a calculation with all the electrons."}, "notes": ["A Bader charge is not an oxidation state: in a salt it's usually smaller, and in an alloy it also counts how the atoms share the space.", "Our own script averages the atoms' charges, and gives any maximum of the density on a bond between two like atoms of a non-metal or metalloid to those atoms.", "The values leave out spin–orbit coupling.", "The remaining notes are on the crystal's structure and ground state.", "The crystal's structure is within 0.1 Å of space group C2/m.", "An order of f orbitals can distort a crystal far more here than it really does.", "r²SCAN+U can choose the wrong magnetic order, or give one to a crystal that really has none."], "caution": "The crystal's structure or ground state is in some doubt; see the notes after the results.", "values": {"mean_charges_e": {"Rb": 0.94, "Cu": 1.43, "Pu": 2.72, "F": -0.74}, "mean_basin_volumes_Å3": {"Rb": 29.6, "Cu": 9.0, "Pu": 16.6, "F": 15.7}}, "structure": {"cell": {"a": 7.187, "b": 7.194, "c": 7.947, "alpha": 90.06, "beta": 116.86, "gamma": 119.92}, "sites": [["Rb", "2i", 0.3362, 0.4601, 0.7086], ["Cu", "1a", 0, 0, 0], ["Cu", "1c", 0, 0.5, 0], ["Cu", "1d", 0.5, 0, 0], ["Pu", "1f", 0.5, 0, 0.5], ["F", "2i", 0.0927, 0.2959, 0.0003], ["F", "2i", 0.2407, 0.6459, 0.3357], ["F", "2i", 0.2717, 0.1244, 0.3404], ["F", "2i", 0.276, 0.0799, 0.9725], ["F", "2i", 0.3, 0.7013, 1], ["F", "2i", 0.3093, 0.8769, 0.6614]], "relaxed_in": "r²SCAN+U (U = 1 eV on Pu)", "starting_structure": "a calculated one from the Alexandria database"}, "ground_state": {"method": "r²SCAN+U", "program": "our DFT code", "energy_above_hull_meV_per_atom": 62, "magnetic_order": "ferrimagnetic"}, "notes_on_the_results": {"notes": ["The basins leave out 4% of the cell, where the density is under 0.001 electrons per bohr³.", "The remaining notes are on the crystal's structure and ground state.", "The crystal's relaxation began in space group R-3m with 18 atoms in the primitive cell, and didn't keep that symmetry.", "The ground state's moments on plutonium are the spins alone, without the orbital moments that spin–orbit coupling brings. The real moments on plutonium, and their order, may be quite different, or they may vanish.", "Against the structure on which the magnetic orders were first compared, the lowest one's relaxation shifts atoms by up to 0.04 Å.", "The crystal has moments on Cu, which has no U, and in our tests on such compounds the gap in r²SCAN+U was typically a third of HSE06's."]}, "run_times": {"this_property": ["Our DFT code, r²SCAN+U single point with Bader charges (18 atoms, 144 k-points, spin-polarised): 1.7 min on 16 vCPUs (Intel Xeon)."]}}